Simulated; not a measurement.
{"material": "amorphous Al₇₇B₁₅Na₈ oxide", "family": "silicate glasses and oxynitrides", "design": {"base": "Al", "second": "B", "second_percent": 15, "third": "Na", "third_percent": 8, "fourth": null, "fourth_percent": 0, "nitrogen": 0}, "nominal_atomic_percent": {"Al": 31.82, "B": 6.2, "Na": 3.31, "O": 58.68}, "method": "One cell of this glass, which learned potentials quenched from the melt and DFT then relaxed. One cell's values scatter about the glass's. Springs kept the hot anions from pairing. So fast a quench leaves more disorder than a real glass has, and the composition may really crystallise or unmix. VASP then calculated the cells in r²SCAN+rVV10 at one k-point, without spin. A cell counts as relaxed if no force is over 0.15 eV/Å. A learned potential proposes how the ions follow a strain or a field, and directions in which it slides are pinned. That can leave one cell's modulus a fifth too high. The moduli are Voigt's averages, an upper bound. Neighbours are counted within 1.32 times the cation's usual distance to its three nearest anions, and their means are over the cations. The mean bond length averages each kind of bond's median. The formation energy is from the elements' crystals and molecules, whose runs had their own cutoff and k-meshes, with no correction. The electrons' responses are plain r²SCAN's. The spectrum is of independent electrons on a finer mesh, with the empty bands raised by HSE06's shift. Tauc's line is fitted where α is 30,000 to 200,000 per cm, and no gap is given where it ends well below the cells' lowest transitions. The index is at 633 nm, from ε∞ in a finite field, with that spectrum's dispersion.", "check_against_measurements": {"summary": "Against measurements on dense films and bulk glasses of oxides and oxynitrides, this method's mean error, and its root-mean-square error in a change, were: density 1% low and 5% (45 cases); Young's modulus 18% low and 21% (29 cases); index 1% high and 3% (34 cases); dielectric constant κ 3% low and 37% (76 cases); Tauc gap 13% low and 23% (31 cases, and 1 with no value). Over amorphous materials of all sorts, they were 1% high and 2% for 50 bond lengths, and 1% high and 13% for 53 coordination numbers. No formation energy or thermal conductivity was compared.", "properties": {"density": {"bar": "met", "least_change_taken_as_resolved": "12%"}, "Young's modulus": {"bar": "missed, with an error in a change of 21% (23% among films), against a bar of 11% and 64% for predicting no change", "least_change_taken_as_resolved": "26%"}, "refractive index": {"bar": "missed, with an error in a change of 4.1% among films, against a bar of 3.5% and 19% for predicting no change", "least_change_taken_as_resolved": "7%"}, "dielectric constant κ": {"bar": "missed, with an error in a change of 37% (45% among films), against a bar of 15% and 90% for predicting no change", "least_change_taken_as_resolved": "57%"}, "Tauc gap": {"bar": "missed, with an error in a change of 23%, against a bar of 9% and 39% for predicting no change", "least_change_taken_as_resolved": "26%"}, "mean bond length": {"bar": "missed, with an error in a change of 2.7% among films, against a bar of 2% and 22% for predicting no change", "least_change_taken_as_resolved": "4%"}, "mean coordination number": {"bar": "missed, with an error in a change of 13% (15% among films), against a bar of 10% and 69% for predicting no change", "least_change_taken_as_resolved": "17%"}}}, "atoms_in_the_cell": {"Al": 32, "B": 6, "Na": 4, "O": 59}, "density_g_per_cm3": 2.987, "youngs_modulus_gpa": 125.222, "mean_coordination": 4.595, "mean_bond_length_angstrom": 1.868, "formation_energy_ev_per_atom": -3.056, "static_dielectric_constant": 7.62, "refractive_index": 1.642, "tauc_gap_ev": 5.939, "bulk_modulus_gpa": 100.132, "shear_modulus_gpa": 48.477, "electronic_dielectric_constant": 2.657, "hse06_gap_between_levels_at_gamma_ev": 5.664, "failures": [], "structure_from_the_learned_potential": {"cubic_cell_side_angstrom": 10.309, "positions_angstrom": {"Al": [[9.662, 9.943, 4.546], [2.49, 0.372, 4.368], [9.575, 8.053, 7.296], [8.05, 5.942, 5.081], [6.614, 3.486, 2.517], [7.835, 2.395, 5.026], [2.286, 1.655, 6.697], [3.872, 9.599, 9.783], [1.939, 3.88, 4.35], [6.467, 9.488, 8.232], [10.095, 7.312, 2.954], [3.779, 3.508, 8.169], [8.754, 3.878, 7.076], [8.208, 10.096, 0.038], [7.344, 8.199, 3.064], [6.279, 5.383, 8.045], [4.982, 2.162, 5.106], [3.81, 8.855, 6.63], [4.144, 6.626, 9.517], [9.246, 0.745, 7.458], [6.701, 7.761, 6.288], [4.55, 9.034, 2.038], [9.444, 4.405, 2.738], [0.95, 0.629, 9.28], [1.813, 7.866, 8.752], [5.326, 6.162, 2.069], [7.187, 7.465, 0.0], [7.227, 0.76, 2.878], [4.92, 3.79, 0.172], [5.729, 1.607, 7.824], [4.031, 1.656, 2.114], [0.889, 6.692, 5.635]], "B": [[2.272, 2.596, 0.445], [1.181, 4.31, 7.006], [9.899, 7.771, 0.245], [3.69, 8.01, 4.028], [4.514, 4.541, 4.056], [8.211, 4.995, 0.552]], "Na": [[2.299, 5.981, 1.738], [7.751, 2.606, 9.888], [0.284, 1.776, 2.314], [0.402, 5.269, 9.697]], "O": [[7.94, 0.96, 1.29], [10.282, 7.798, 9.2], [2.123, 3.473, 7.499], [7.379, 0.745, 8.193], [4.918, 0.15, 8.622], [4.115, 0.212, 1.123], [6.671, 6.049, 6.48], [8.257, 3.216, 3.141], [2.353, 6.441, 9.621], [4.385, 7.338, 2.999], [6.232, 9.57, 2.785], [6.983, 4.419, 0.941], [8.173, 4.215, 5.436], [3.593, 8.162, 8.249], [3.331, 9.233, 3.476], [9.532, 0.273, 9.259], [2.885, 10.279, 6.08], [8.372, 0.793, 4.236], [9.404, 6.75, 6.01], [7.582, 4.227, 8.277], [9.353, 4.354, 0.964], [8.341, 6.128, 10.155], [5.676, 4.893, 3.279], [1.982, 2.265, 5.073], [6.301, 2.098, 3.709], [3.64, 7.666, 5.313], [6.376, 1.901, 6.142], [3.187, 3.281, 9.953], [4.282, 8.145, 0.473], [2.052, 9.608, 9.552], [1.133, 7.152, 3.998], [0.853, 0.111, 3.866], [9.044, 8.697, 3.354], [6.752, 9.163, 9.944], [3.954, 1.332, 3.849], [5.262, 2.763, 1.552], [1.127, 7.727, 7.062], [0.705, 4.002, 3.185], [8.919, 5.98, 3.379], [0.88, 1.083, 7.605], [5.992, 6.763, 9.177], [8.801, 8.511, 0.626], [7.801, 8.291, 7.624], [10.306, 4.496, 7.61], [4.057, 2.093, 7.023], [4.7, 3.877, 5.19], [6.722, 7.176, 1.744], [1.462, 4.978, 5.794], [9.531, 9.649, 6.331], [4.487, 5.112, 8.279], [0.302, 7.176, 1.254], [5.596, 9.028, 6.656], [5.437, 2.896, 9.025], [2.529, 2.448, 1.768], [3.286, 4.751, 3.546], [1.142, 2.029, 10.27], [7.087, 7.471, 4.609], [4.495, 5.444, 0.714], [8.977, 2.202, 6.522]]}}, "structure_relaxed_by_dft": {"cubic_cell_side_angstrom": 10.298, "positions_angstrom": {"Al": [[9.647, 9.933, 4.541], [2.477, 0.381, 4.361], [9.57, 8.04, 7.284], [8.044, 5.934, 5.066], [6.612, 3.481, 2.516], [7.824, 2.391, 5.026], [2.284, 1.655, 6.694], [3.866, 9.583, 9.773], [1.938, 3.877, 4.338], [6.457, 9.473, 8.223], [10.089, 7.304, 2.945], [3.78, 3.5, 8.174], [8.741, 3.879, 7.067], [8.191, 10.09, 0.042], [7.336, 8.187, 3.056], [6.269, 5.38, 8.037], [4.973, 2.156, 5.112], [3.799, 8.845, 6.627], [4.139, 6.616, 9.511], [9.234, 0.744, 7.454], [6.698, 7.751, 6.278], [4.537, 9.02, 2.04], [9.437, 4.395, 2.719], [0.943, 0.631, 9.274], [1.812, 7.856, 8.737], [5.314, 6.156, 2.077], [7.173, 7.463, 0.004], [7.207, 0.764, 2.886], [4.949, 3.795, 0.18], [5.728, 1.604, 7.821], [4.031, 1.647, 2.118], [0.906, 6.689, 5.62]], "B": [[2.276, 2.597, 0.45], [1.182, 4.307, 7.001], [9.886, 7.756, 0.233], [3.667, 7.994, 4.031], [4.516, 4.544, 4.063], [8.196, 4.985, 0.529]], "Na": [[2.305, 5.998, 1.736], [7.762, 2.592, 9.872], [0.251, 1.773, 2.291], [0.406, 5.265, 9.691]], "O": [[7.927, 0.96, 1.301], [10.271, 7.787, 9.174], [2.128, 3.474, 7.498], [7.372, 0.737, 8.181], [4.909, 0.152, 8.617], [4.11, 0.208, 1.12], [6.673, 6.04, 6.473], [8.256, 3.206, 3.126], [2.349, 6.429, 9.604], [4.377, 7.331, 3.001], [6.218, 9.558, 2.784], [6.96, 4.405, 0.918], [8.163, 4.209, 5.423], [3.596, 8.153, 8.251], [3.315, 9.224, 3.477], [9.514, 0.286, 9.255], [2.881, 10.268, 6.071], [8.348, 0.785, 4.245], [9.406, 6.742, 5.988], [7.581, 4.235, 8.278], [9.334, 4.331, 0.945], [8.339, 6.135, 10.146], [5.683, 4.89, 3.279], [1.982, 2.265, 5.067], [6.294, 2.106, 3.718], [3.618, 7.65, 5.321], [6.37, 1.897, 6.144], [3.206, 3.27, 9.953], [4.267, 8.129, 0.477], [2.045, 9.596, 9.542], [1.147, 7.145, 3.98], [0.841, 0.124, 3.853], [9.034, 8.684, 3.351], [6.736, 9.158, 9.937], [3.956, 1.325, 3.852], [5.257, 2.758, 1.561], [1.137, 7.721, 7.046], [0.708, 4.0, 3.168], [8.911, 5.974, 3.362], [0.881, 1.08, 7.596], [5.983, 6.759, 9.17], [8.792, 8.507, 0.616], [7.793, 8.28, 7.617], [10.294, 4.492, 7.604], [4.052, 2.089, 7.025], [4.694, 3.873, 5.197], [6.712, 7.165, 1.743], [1.463, 4.972, 5.783], [9.523, 9.637, 6.323], [4.481, 5.11, 8.27], [0.303, 7.164, 1.246], [5.585, 9.013, 6.649], [5.446, 2.899, 9.015], [2.525, 2.428, 1.776], [3.288, 4.753, 3.543], [1.144, 2.041, 10.247], [7.078, 7.459, 4.598], [4.489, 5.441, 0.718], [8.971, 2.204, 6.522]]}}, "run_times": ["melt and quench on the learned potential PET-MAD-S 1.6 (with VASP's single points, to correct its pressure), 6 runs (97 to 101 atoms): 4,922 to 10,491 s each on 4 vCPUs (AMD EPYC).", "r²SCAN+rVV10 relaxation in VASP, 6 runs (97 to 101 atoms): 291 to 474 s each on 16 vCPUs (AMD EPYC).", "r²SCAN response to a field in VASP, 4 runs (97 to 101 atoms): 482 to 1,374 s each on 16 vCPUs (AMD EPYC, Intel Xeon).", "r²SCAN+rVV10 force constants in VASP, 4 runs (97 to 101 atoms): 726 to 848 s each on 16 vCPUs (AMD EPYC, Intel Xeon).", "r²SCAN+rVV10 elastic constants in VASP, 6 runs (97 to 101 atoms): 511 to 1,483 s each on 16 vCPUs (AMD EPYC, Intel Xeon).", "HSE06 levels in VASP, 4 runs (97 to 101 atoms): 45 to 123 s each on 16 vCPUs (AMD EPYC, Intel Xeon).", "r²SCAN optical spectrum in VASP, 4 runs (97 to 101 atoms): 295 to 608 s each on 16 vCPUs (AMD EPYC, Intel Xeon)."]}